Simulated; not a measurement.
{"formula": "Ge2WF8", "space_group": "P-1", "property": "dielectric response", "method": {"name": "r²SCAN+U+rVV10 (U = 3 eV on W) finite displacements for the vibrations and the Born charges, by forces and Berry phases, and HSE06 perturbation theory for the electronic permittivity, at 0 K, in its magnetic order", "program": "dft", "known_error": "In our tests of this method on magnetic insulators in which HSE06 gave a value, most of them with a U, the electronic permittivity was typically 5% from the measured one (12 crystals, whose mean errors reached 10%), and the static one typically 7% (15, many measured at room temperature, whose mean errors reached 21%), but no tested crystal was made of layers or chains or had a moment on a 4d or 5d metal."}, "notes": ["Perturbation theory here doesn't take r²SCAN with spin, so the electronic permittivity is HSE06's, on the same structure.", "The indices and the reflectance, at normal incidence, hold well below the gap and above the vibrations, and the polarisability is by Clausius and Mossotti's relation. A single permittivity is a mean over directions, and the single index and the reflectance follow from the mean electronic permittivity. The principal indices are listed lowest first, and the birefringence is their spread.", "Tensors have x along a and y in the plane of a and b, and a Born tensor is that of the atom at its site's listed position, with a row for each direction of the field. An element's sites are numbered in the structure's order.", "The listed frequencies are harmonic, at Γ and transverse, with each degenerate set given once. Stability away from Γ wasn't calculated.", "The values leave out spin–orbit coupling.", "The remaining notes are on the crystal's structure and ground state.", "The magnetic orders were compared without spin–orbit coupling, which is strong on W, and can change which is lowest.", "r²SCAN+U+rVV10 can choose the wrong magnetic order, or give one to a crystal that really has none.", "With a U, an order of the d orbitals can distort a crystal far more than it really does."], "caution": "Some of these results are doubtful; see the notes after them.", "values": {"static_permittivity": null, "electronic_permittivity": 2.69, "ionic_permittivity": null, "refractive_index": 1.64, "principal_refractive_indices": [1.572, 1.655, 1.689], "birefringence": 0.116, "reflectance_below_the_gap": 0.059, "electronic_polarisability_Å3_per_formula_unit": 14.0, "static_permittivity_tensor": null, "electronic_permittivity_tensor": [[2.48, 0, 0.06], [0, 2.8, -0.06], [0.06, -0.06, 2.78]], "born_charges_e": [{"site": "Ge", "mean": 2.79, "tensor": [[2.41, 0.14, 0.05], [0.12, 3.06, -0.2], [0.17, -0.41, 2.91]]}, {"site": "W", "mean": 4.5, "tensor": [[3.89, 0.07, 0.48], [0.31, 4.59, -0.67], [0.18, -0.13, 5.01]]}, {"site": "F1", "mean": -1.25, "tensor": [[-0.5, 0.26, 0.19], [0.17, -1.63, -1.02], [0.06, -1.16, -1.62]]}, {"site": "F2", "mean": -1.35, "tensor": [[-0.83, 0.07, -0.05], [0.09, -1.66, 1.13], [-0.02, 1.05, -1.57]]}, {"site": "F3", "mean": -1.27, "tensor": [[-1.59, -0.36, 0.28], [-0.41, -1.44, 0.43], [0.52, 0.63, -0.77]]}, {"site": "F4", "mean": -1.17, "tensor": [[-1.43, -0.15, -0.72], [-0.12, -0.63, -0.01], [-0.81, -0.06, -1.45]]}], "infrared_active_frequencies_cm-1": [25, 70, 133, 151, 169, 178, 195, 235, 257, 267, 334, 417, 458, 503, 569], "permittivity_that_each_adds": null, "other_optical_frequencies_cm-1": [60, 75, 113, 119, 151, 171, 190, 215, 270, 296, 330, 452, 485, 531, 636], "highest_polar_longitudinal_frequency_cm-1": 644}, "structure": {"cell": {"a": 4.687, "b": 5.586, "c": 7.011, "alpha": 107.67, "beta": 103.78, "gamma": 100.91}, "sites": [["Ge", "2i", 0.1662, 0.6741, 0.3876], ["W", "1a", 0, 0, 0], ["F", "2i", 0.0533, 0.634, 0.8652], ["F", "2i", 0.1185, 0.1458, 0.7975], ["F", "2i", 0.1784, 0.3698, 0.522], ["F", "2i", 0.413, 0.1309, 0.1877]], "relaxed_in": "r²SCAN+U+rVV10 (U = 3 eV on W)", "starting_structure": "a calculated one from the Alexandria database"}, "ground_state": {"method": "r²SCAN+U+rVV10", "program": "dft", "energy_above_hull_meV_per_atom": 37, "magnetic_order": "antiferromagnetic", "kind_of_order_is_decided_in_this_method": false}, "notes_on_the_results": {"notes": ["Light that passes straight through the layers has indices of 1.633 and 1.686, which differ by 0.053.", "The static permittivity is too unsure to count as a result. A polar vibration, at 25 cm⁻¹, is too near zero to tell whether the crystal would distort, since for such a vibration a real frequency under 26 cm⁻¹ can't be told from an imaginary one. As calculated, the static permittivity would be principal values of 4.36, 6.71 and 240, with a mean of 83.8. The polar vibrations' mean frequency, weighted by what each adds and taken over inverse squares, is only roughly 26 cm⁻¹.", "The lowest optical vibration's kinetic energy is 46% Ge, 38% F and 16% W, and the highest one's 100% F.", "The structure's symmetry forbids piezoelectricity.", "For comparison, the crystal was relaxed again and calculated wholly in PBEsol, with a U of 6.2 eV on W, without dispersion forces. Its volume there is 17.4% larger. Its gap on the k-mesh is then 3.29 eV. That gives a mean electronic permittivity of 2.53 and a static one of 11.5, with the lowest vibration at 47 cm⁻¹. That relaxation, and any run in PBEsol with phonons or Berry phases, count in this record's times, but not in its values.", "The remaining notes are on the crystal's structure and ground state.", "The crystal's relaxation began in space group C2/m with 11 atoms in the primitive cell, and didn't keep that symmetry.", "The magnetic order is undecided, since the lowest states are too close to rank with confidence.", "The gap depends on the order: in r²SCAN+U+rVV10 and on the same k-points, another state, with a net moment of 2.0 μB per formula unit, has a gap that is 0.14 eV narrower.", "The gap in r²SCAN+U+rVV10 may be too narrow, but a U on Mo or W can also open a gap in a crystal that is really a metal."]}, "run_times": {"this_property": ["r²SCAN+U+rVV10 finite-difference Γ-point phonons with their ground state (22 atoms, 60 k-points, spin-polarised): 11 min on 16 vCPUs (AMD EPYC).", "r²SCAN+U+rVV10 single point with Berry-phase polarisation, 34 runs (22 atoms, 80 k-points, spin-polarised): 20 to 55 s each on 16 vCPUs (AMD EPYC), summing to 23 min.", "HSE06 single point (22 atoms, 18 k-points, spin-polarised): 5.7 min on 16 vCPUs (AMD EPYC).", "HSE06 DFPT permittivity and Born charges with their ground state (22 atoms, 18 k-points, further k-points of its own for the field's response, spin-polarised): 6.1 min on 32 vCPUs (AMD EPYC).", "PBEsol+U single point, 2 runs (22 atoms, 36 k-points, spin-polarised): 8 to 9 s each on 16 vCPUs (AMD EPYC).", "PBEsol+U single point, 2 runs (22 atoms, 3×3×3 k-mesh, spin-polarised, light settings): 12 to 16 s each on 4 vCPUs (AMD EPYC).", "PBEsol+U search for the lowest filling of the orbitals, 2 runs (22 atoms, 8 k-points, spin-polarised, light settings): 11 to 66 s each on 4 vCPUs (AMD EPYC).", "PBEsol+U relaxation, 3 runs (22 atoms, spin-polarised): from 7 s (36 k-points, 2 steps) to 51 s (36 k-points, 18 steps) on 16 vCPUs (AMD EPYC), summing to 82 s.", "PBEsol+U single point with band energies, 3 runs (22 atoms, 120 k-points, spin-polarised): from 14 s (bands at 15 k-points) to 38 s (bands at 126 k-points) on 16 vCPUs (AMD EPYC), summing to 77 s.", "PBEsol+U DFPT Γ-point phonons, permittivity and Born charges with their ground state (22 atoms, 36 k-points, further k-points of its own for the field's response, spin-polarised): 2.3 min on 16 vCPUs (AMD EPYC).", "Together these used 15 vCPU-hours."]}}